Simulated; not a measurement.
{"pair": "He–Cs", "atomic_numbers": [2, 55], "series": ["Short-range repulsion between He and another atom", "Short-range repulsion between Cs and another atom"], "about": "The energy of two neutral atoms as they're pushed together, over that of the separate atoms in the same method. It sets how an ion scatters and slows in plasma etching, sputtering and implantation. Each value is that of the lowest electronic state found with the nuclei at rest. A real collision can be too fast to stay in that state, and can eject electrons, and in a solid the neighbours change the last few eV.", "method": "All-electron calculations in PySCF, spin-unrestricted, with scalar relativity (spin-free X2C), Gaussian nuclei, density fitting and no spin–orbit coupling. The basis is Dyall's uncontracted all-electron triple-zeta one, to which we added even-tempered diffuse functions, and d and f functions in its gaps. It has no counterpoise correction. Of the functionals, r²SCAN is the main one, and only ωB97M-V has a term for dispersion.", "search": "At each distance r²SCAN searched the spins and the numbers of filled σ, π, δ and φ orbitals, in the like double-zeta basis, with real orbitals and the symmetry C2v. It moved one electron at a time, tried the neighbouring distances' configurations and orbitals, and tried opposite spins on the two atoms. The other methods ranked up to twelve of its configurations within 2 eV of its lowest, in that basis. Its own lowest few and each of theirs were then run in the triple-zeta basis, where each method gives its lowest. They all start from r²SCAN's orbitals, so they can miss a state that it puts higher or lacks, as where Hartree–Fock would part the two spins further, or slide into another of the same symmetry. No solution's stability was tested, so one may be a saddle point, and too high. For each free atom, up to eight within 2 eV were run in every method. A d-block atom was also run from every high-spin filling of its s and d orbitals, and of their hybrids. Under about 100 eV, Hartree–Fock then made a like search of its own for the pair, and gives the lower of its two results. MP2 and CCSD(T) weren't run on that search's states.", "correlated_methods": "CCSD(T) is unrestricted MP2 in the triple-zeta basis, plus the difference between CCSD(T) and MP2 in the double-zeta one, without its highest empty orbitals. For the pair it's the lowest over the configurations that are lowest in r²SCAN, ωB97M-V or MP2. A run with an amplitude over 0.6 has broken down, and isn't counted, for the pair or for an atom. CCSD(T) also needs the same Hartree–Fock determinant in both bases. So under 100 eV it isn't given where a jump in the difference between their MP2 correlation energies suggests otherwise, as at about 0.2% of points. MP2 and CCSD(T) correlate the outer 29 of the 57 electrons, and are given only at distances where a gap still lies between those and the rest. In MP2 tests of four heavy pairs that freeze shallow shells, that raised the repulsion by up to 4% at 20 to 110 eV, and by up to 16% at a few eV.", "formulas": "ZBL, Kr–C and Molière aren't calculations of this pair. They're the general screened Coulomb formulas that simulators of sputtering and implantation use, with the last two on Firsov's screening length, as in SDTrimSP's manual (Mutzke et al., report IPP 2019-02).", "numerical_checks": "A sample of 89 pairs was searched again, about twice as widely. Atoms with open d shells are the hardest to search, and there is one such atom in 39 of those pairs, and two in 14. Of the sample's 1845 distances, the second search was over 0.05 eV lower at 5 (at worst by 0.08 eV, for Mg–La at 2.2 Å, or 4% of its energy of 2.11 eV), and the first at 4 (at worst by 0.12 eV, for Br–Zr at 2 Å, or 7.1% of its energy of -1.67 eV). At 24 test geometries of 12 pairs, a much finer grid, exact integrals on the same density, and dropping fewer nearly dependent functions each moved r²SCAN's repulsion by at most 0.004 eV, and at most 0.7%.", "lab_check": "This sort of pair hasn't been checked against measurements, which we have only for pairs of noble gases. Pairs of noble gases missed our check against 26 curves of 14 pairs, which were fitted to the scattering of fast beams between 1954 and 1974, and mostly come from one review (Leonas, Sov. Phys. Usp. 15, 266 (1973)). At the middles of those curves, from 0.4 to 78 eV, r²SCAN's closest approach is off by a mean 5.4% (the mark was 5%, the signed mean is +3.7% and the worst 13%), CCSD(T)'s by 5.4% and the ZBL formula's by 9.7%. In its changes between pairs, of a mean 0.61 Å, r²SCAN is off by 21% (the mark was a third), with the right sign in 219 of the 222 over 0.1 Å.", "doubts": ["Some of these results are doubtful; see the notes after them."], "free_atoms_in_r²SCAN": {"He": {"spin": 0, "highest_filled_level_eV": -16.54}, "Cs": {"spin": 1, "highest_filled_level_eV": -2.32}}, "energies_eV": [{"distance_Å": 0.1, "r²SCAN": 7345.6, "LDA": 7342.8, "PBE0": 7344.6, "ωB97M-V": 7345.3, "Hartree–Fock": 7348.7, "MP2": 7346.2, "CCSD(T)": 7346.0, "ZBL": 7693.3, "Kr–C": 7470.1, "Molière": 7140.2}, {"distance_Å": 0.125, "r²SCAN": 5093.4, "LDA": 5090.5, "PBE0": 5092.6, "ωB97M-V": 5093.2, "Hartree–Fock": 5096.6, "MP2": 5094.0, "CCSD(T)": 5093.9, "ZBL": 5338.2, "Kr–C": 5145.2, "Molière": 4926.8}, {"distance_Å": 0.15, "r²SCAN": 3736.2, "LDA": 3732.9, "PBE0": 3735.7, "ωB97M-V": 3736.3, "Hartree–Fock": 3741.3, "MP2": 3738.1, "ZBL": 3888.2, "Kr–C": 3729.5, "Molière": 3577.3}, {"distance_Å": 0.2, "r²SCAN": 2231.2, "LDA": 2227.8, "PBE0": 2230.7, "ωB97M-V": 2231.2, "Hartree–Fock": 2236.5, "MP2": 2233.3, "CCSD(T)": 2233.3, "ZBL": 2265.6, "Kr–C": 2166.0, "Molière": 2092.1}, {"distance_Å": 0.25, "r²SCAN": 1428.7, "LDA": 1425.8, "PBE0": 1428.3, "ωB97M-V": 1428.6, "Hartree–Fock": 1433.2, "MP2": 1430.5, "CCSD(T)": 1430.5, "ZBL": 1432.0, "Kr–C": 1371.7, "Molière": 1345.0}, {"distance_Å": 0.3, "r²SCAN": 955.9, "LDA": 953.4, "PBE0": 955.5, "ωB97M-V": 955.7, "Hartree–Fock": 959.9, "MP2": 957.3, "CCSD(T)": 957.3, "ZBL": 955.6, "Kr–C": 918.8, "Molière": 922.3}, {"distance_Å": 0.35, "r²SCAN": 667.7, "LDA": 665.4, "PBE0": 667.4, "ωB97M-V": 667.6, "Hartree–Fock": 671.6, "MP2": 669.1, "CCSD(T)": 669.1, "ZBL": 663.6, "Kr–C": 640.1, "Molière": 662.1}, {"distance_Å": 0.4, "r²SCAN": 485.9, "LDA": 483.7, "PBE0": 485.7, "ωB97M-V": 485.9, "Hartree–Fock": 490.0, "MP2": 487.4, "CCSD(T)": 487.4, "ZBL": 475.4, "Kr–C": 459.4, "Molière": 491.4}, {"distance_Å": 0.45, "r²SCAN": 365.8, "LDA": 363.5, "PBE0": 365.7, "ωB97M-V": 365.9, "Hartree–Fock": 370.1, "MP2": 367.4, "CCSD(T)": 367.4, "ZBL": 349.2, "Kr–C": 337.5, "Molière": 373.8}, {"distance_Å": 0.5, "r²SCAN": 281.8, "LDA": 279.5, "PBE0": 281.8, "ωB97M-V": 282.0, "Hartree–Fock": 286.3, "MP2": 283.3, "CCSD(T)": 283.4, "ZBL": 261.9, "Kr–C": 252.8, "Molière": 289.7}, {"distance_Å": 0.6, "r²SCAN": 173.1, "LDA": 171.2, "PBE0": 173.1, "ωB97M-V": 173.3, "Hartree–Fock": 176.9, "MP2": 174.1, "CCSD(T)": 174.3, "ZBL": 154.9, "Kr–C": 148.5, "Molière": 181.0}, {"distance_Å": 0.7, "r²SCAN": 109.2, "LDA": 107.7, "PBE0": 109.2, "ωB97M-V": 109.3, "Hartree–Fock": 111.9, "MP2": 109.8, "CCSD(T)": 109.9, "ZBL": 96.35, "Kr–C": 91.68, "Molière": 117.3}, {"distance_Å": 0.8, "r²SCAN": 70.92, "LDA": 69.72, "PBE0": 70.85, "ωB97M-V": 71.01, "Hartree–Fock": 72.82, "MP2": 71.3, "CCSD(T)": 71.28, "ZBL": 62.28, "Kr–C": 58.77, "Molière": 77.84}, {"distance_Å": 0.9, "r²SCAN": 47.71, "LDA": 46.72, "PBE0": 47.63, "ωB97M-V": 47.79, "Hartree–Fock": 49.12, "MP2": 48.01, "CCSD(T)": 47.94, "ZBL": 41.46, "Kr–C": 38.81, "Molière": 52.57}, {"distance_Å": 1.0, "r²SCAN": 33.27, "LDA": 32.4, "PBE0": 33.17, "ωB97M-V": 33.32, "Hartree–Fock": 34.38, "MP2": 33.52, "CCSD(T)": 33.43, "ZBL": 28.26, "Kr–C": 26.23, "Molière": 35.97}, {"distance_Å": 1.1, "r²SCAN": 23.88, "LDA": 23.08, "PBE0": 23.77, "ωB97M-V": 23.92, "Hartree–Fock": 24.83, "MP2": 24.1, "CCSD(T)": 24.02, "ZBL": 19.64, "Kr–C": 18.06, "Molière": 24.87}, {"distance_Å": 1.2, "r²SCAN": 17.47, "LDA": 16.71, "PBE0": 17.35, "ωB97M-V": 17.5, "Hartree–Fock": 18.31, "MP2": 17.64, "CCSD(T)": 17.59, "ZBL": 13.87, "Kr–C": 12.62, "Molière": 17.34}, {"distance_Å": 1.3, "r²SCAN": 12.88, "LDA": 12.18, "PBE0": 12.76, "ωB97M-V": 12.91, "Hartree–Fock": 13.62, "MP2": 13.02, "CCSD(T)": 12.99, "ZBL": 9.944, "Kr–C": 8.925, "Molière": 12.17}, {"distance_Å": 1.4, "r²SCAN": 9.515, "LDA": 8.872, "PBE0": 9.39, "ωB97M-V": 9.528, "Hartree–Fock": 10.15, "MP2": 9.601, "CCSD(T)": 9.594, "ZBL": 7.222, "Kr–C": 6.371, "Molière": 8.597}, {"distance_Å": 1.5, "r²SCAN": 7.006, "LDA": 6.43, "PBE0": 6.884, "ωB97M-V": 7.002, "Hartree–Fock": 7.533, "MP2": 7.053, "CCSD(T)": 7.058, "ZBL": 5.309, "Kr–C": 4.583, "Molière": 6.104}, {"distance_Å": 1.6, "r²SCAN": 5.133, "LDA": 4.627, "PBE0": 5.021, "ωB97M-V": 5.115, "Hartree–Fock": 5.562, "MP2": 5.154, "CCSD(T)": 5.164, "ZBL": 3.946, "Kr–C": 3.317, "Molière": 4.353}, {"distance_Å": 1.8, "r²SCAN": 2.714, "LDA": 2.342, "PBE0": 2.631, "ωB97M-V": 2.682, "Hartree–Fock": 2.988, "MP2": 2.714, "CCSD(T)": 2.724, "ZBL": 2.247, "Kr–C": 1.765, "Molière": 2.239}, {"distance_Å": 2.0, "r²SCAN": 1.419, "LDA": 1.156, "PBE0": 1.365, "ωB97M-V": 1.386, "Hartree–Fock": 1.591, "MP2": 1.419, "CCSD(T)": 1.425, "ZBL": 1.326, "Kr–C": 0.954, "Molière": 1.166}, {"distance_Å": 2.2, "r²SCAN": 0.747, "LDA": 0.565, "PBE0": 0.715, "ωB97M-V": 0.718, "Hartree–Fock": 0.857, "MP2": 0.754, "CCSD(T)": 0.755, "ZBL": 0.807, "Kr–C": 0.521, "Molière": 0.613}, {"distance_Å": 2.4, "r²SCAN": 0.409, "LDA": 0.283, "PBE0": 0.389, "ωB97M-V": 0.384, "Hartree–Fock": 0.48, "MP2": 0.42, "CCSD(T)": 0.418, "ZBL": 0.505, "Kr–C": 0.288, "Molière": 0.325}, {"distance_Å": 2.6, "r²SCAN": 0.24, "LDA": 0.152, "PBE0": 0.227, "ωB97M-V": 0.22, "Hartree–Fock": 0.289, "MP2": 0.253, "CCSD(T)": 0.25, "ZBL": 0.322, "Kr–C": 0.16, "Molière": 0.174}, {"distance_Å": 2.8, "r²SCAN": 0.154, "LDA": 0.091, "PBE0": 0.145, "ωB97M-V": 0.138, "Hartree–Fock": 0.19, "MP2": 0.168, "CCSD(T)": 0.164, "ZBL": 0.21, "Kr–C": 0.089, "Molière": 0.093}, {"distance_Å": 3.0, "r²SCAN": 0.109, "LDA": 0.06, "PBE0": 0.1, "ωB97M-V": 0.096, "Hartree–Fock": 0.136, "MP2": 0.121, "CCSD(T)": 0.118, "ZBL": 0.138, "Kr–C": 0.05, "Molière": 0.05}, {"distance_Å": 3.25, "r²SCAN": 0.078, "LDA": 0.039, "PBE0": 0.068, "ωB97M-V": 0.068, "Hartree–Fock": 0.098, "MP2": 0.087, "CCSD(T)": 0.084, "ZBL": 0.084, "Kr–C": 0.025, "Molière": 0.023}, {"distance_Å": 3.5, "r²SCAN": 0.059, "LDA": 0.026, "PBE0": 0.049, "ωB97M-V": 0.051, "Hartree–Fock": 0.075, "MP2": 0.064, "CCSD(T)": 0.062, "ZBL": 0.051, "Kr–C": 0.012, "Molière": 0.011}], "closest_approach": {"about": "The turning point of a head-on collision with that energy in the centre-of-mass frame, by interpolating each method's energies.", "values": [{"energy_eV": 1, "distance_Å": {"r²SCAN": 2.108, "LDA": 2.041, "PBE0": 2.095, "ωB97M-V": 2.099, "Hartree–Fock": 2.149, "MP2": 2.109, "CCSD(T)": 2.11, "ZBL": 2.112, "Kr–C": 1.984, "Molière": 2.047}, "formulas'_errors_in_%_of_r²SCAN's_distance": {"ZBL": 0.2, "Kr–C": -5.9, "Molière": -2.9}, "of_the_methods_but_Hartree–Fock": {"spread_in_%_of_r²SCAN's_distance": 3.3, "against_ZBL": "all stop the atoms closer together"}}, {"energy_eV": 3, "distance_Å": {"r²SCAN": 1.769, "LDA": 1.728, "PBE0": 1.759, "ωB97M-V": 1.765, "Hartree–Fock": 1.799, "MP2": 1.769, "CCSD(T)": 1.77, "ZBL": 1.696, "Kr–C": 1.631, "Molière": 1.711}, "formulas'_errors_in_%_of_r²SCAN's_distance": {"ZBL": -4.1, "Kr–C": -7.8, "Molière": -3.2}, "of_the_methods_but_Hartree–Fock": {"spread_in_%_of_r²SCAN's_distance": 2.4, "against_ZBL": "all stop the atoms farther apart"}}, {"energy_eV": 10, "distance_Å": {"r²SCAN": 1.384, "LDA": 1.362, "PBE0": 1.38, "ωB97M-V": 1.384, "Hartree–Fock": 1.405, "MP2": 1.387, "CCSD(T)": 1.386, "ZBL": 1.298, "Kr–C": 1.267, "Molière": 1.356}, "formulas'_errors_in_%_of_r²SCAN's_distance": {"ZBL": -6.2, "Kr–C": -8.4, "Molière": -2.0}, "of_the_methods_but_Hartree–Fock": {"spread_in_%_of_r²SCAN's_distance": 1.8, "against_ZBL": "all stop the atoms farther apart"}}, {"energy_eV": 30, "distance_Å": {"r²SCAN": 1.03, "LDA": 1.022, "PBE0": 1.029, "ωB97M-V": 1.031, "Hartree–Fock": 1.041, "MP2": 1.033, "CCSD(T)": 1.032, "ZBL": 0.984, "Kr–C": 0.965, "Molière": 1.049}, "formulas'_errors_in_%_of_r²SCAN's_distance": {"ZBL": -4.5, "Kr–C": -6.3, "Molière": 1.8}, "of_the_methods_but_Hartree–Fock": {"spread_in_%_of_r²SCAN's_distance": 1.0, "against_ZBL": "all stop the atoms farther apart"}}, {"energy_eV": 100, "distance_Å": {"r²SCAN": 0.72, "LDA": 0.717, "PBE0": 0.72, "ωB97M-V": 0.72, "Hartree–Fock": 0.725, "MP2": 0.721, "CCSD(T)": 0.721, "ZBL": 0.692, "Kr–C": 0.681, "Molière": 0.738}, "formulas'_errors_in_%_of_r²SCAN's_distance": {"ZBL": -3.9, "Kr–C": -5.4, "Molière": 2.6}, "of_the_methods_but_Hartree–Fock": {"spread_in_%_of_r²SCAN's_distance": 0.6, "against_ZBL": "all stop the atoms farther apart"}}, {"energy_eV": 300, "distance_Å": {"r²SCAN": 0.4878, "LDA": 0.4863, "PBE0": 0.4878, "ωB97M-V": 0.4879, "Hartree–Fock": 0.4907, "MP2": 0.4888, "CCSD(T)": 0.4888, "ZBL": 0.476, "Kr–C": 0.47, "Molière": 0.493}, "formulas'_errors_in_%_of_r²SCAN's_distance": {"ZBL": -2.4, "Kr–C": -3.6, "Molière": 1.1}, "of_the_methods_but_Hartree–Fock": {"spread_in_%_of_r²SCAN's_distance": 0.5, "against_ZBL": "all stop the atoms farther apart"}}, {"energy_eV": 1000, "distance_Å": {"r²SCAN": 0.2941, "LDA": 0.2937, "PBE0": 0.294, "ωB97M-V": 0.2941, "Hartree–Fock": 0.2946, "MP2": 0.2943, "CCSD(T)": 0.2943, "ZBL": 0.2941, "Kr–C": 0.289, "Molière": 0.2887}, "formulas'_errors_in_%_of_r²SCAN's_distance": {"ZBL": 0.0, "Kr–C": -1.7, "Molière": -1.8}, "of_the_methods_but_Hartree–Fock": {"spread_in_%_of_r²SCAN's_distance": 0.2, "against_ZBL": "they disagree on the sign"}}, {"energy_eV": 3000, "distance_Å": {"r²SCAN": 0.17, "LDA": 0.1699, "PBE0": 0.17, "ωB97M-V": 0.17, "Hartree–Fock": 0.1702, "MP2": 0.1701, "CCSD(T)": 0.1701, "ZBL": 0.1728, "Kr–C": 0.1688, "Molière": 0.1652}, "formulas'_errors_in_%_of_r²SCAN's_distance": {"ZBL": 1.6, "Kr–C": -0.7, "Molière": -2.8}, "of_the_methods_but_Hartree–Fock": {"spread_in_%_of_r²SCAN's_distance": 0.1, "against_ZBL": "all stop the atoms closer together"}}]}, "momentum_transfer_cross_section": {"about": "The classical scattering integral of 1 − cos θ over the impact area, at that energy in the centre-of-mass frame, by our own quadrature. A calculated curve counts only where it's positive, so the pair's attraction is left out. The nuclear stopping is the energy that the moving atom loses to one at rest, integrated over the impact area, and so is that area times half its loss in a head-on collision. It's for the elements' mean masses, and leaves out electronic stopping.", "values": [{"energy_eV": 100, "area_Å²": {"r²SCAN": 2.06, "LDA": 2.04, "PBE0": 2.06, "ωB97M-V": 2.07, "Hartree–Fock": 2.1, "MP2": 2.07, "CCSD(T)": 2.07, "ZBL": 1.9, "Kr–C": 1.84, "Molière": 2.18}, "formulas'_errors_in_%_of_r²SCAN's_area": {"ZBL": -7.9, "Kr–C": -10.9, "Molière": 5.7}, "nuclear_stopping": {"He on Cs": {"energy_in_the_laboratory_eV": 103, "eV_Å²": {"r²SCAN": 12.1, "ZBL": 11.1}}, "Cs on He": {"energy_in_the_laboratory_eV": 3420, "eV_Å²": {"r²SCAN": 401.0, "ZBL": 369.0}}}}, {"energy_eV": 300, "area_Å²": {"r²SCAN": 1.01, "LDA": 1.0, "PBE0": 1.01, "ωB97M-V": 1.01, "Hartree–Fock": 1.02, "MP2": 1.01, "CCSD(T)": 1.01, "ZBL": 0.942, "Kr–C": 0.918, "Molière": 1.05}, "formulas'_errors_in_%_of_r²SCAN's_area": {"ZBL": -6.7, "Kr–C": -9.2, "Molière": 3.8}, "nuclear_stopping": {"He on Cs": {"energy_in_the_laboratory_eV": 309, "eV_Å²": {"r²SCAN": 17.7, "ZBL": 16.5}}, "Cs on He": {"energy_in_the_laboratory_eV": 10261, "eV_Å²": {"r²SCAN": 588.0, "ZBL": 549.0}}}}, {"energy_eV": 1000, "area_Å²": {"r²SCAN": 0.392, "LDA": 0.391, "PBE0": 0.392, "ωB97M-V": 0.392, "Hartree–Fock": 0.395, "MP2": 0.393, "CCSD(T)": 0.393, "ZBL": 0.386, "Kr–C": 0.375, "Molière": 0.392}, "formulas'_errors_in_%_of_r²SCAN's_area": {"ZBL": -1.6, "Kr–C": -4.4, "Molière": -0.1}, "nuclear_stopping": {"He on Cs": {"energy_in_the_laboratory_eV": 1030, "eV_Å²": {"r²SCAN": 22.9, "ZBL": 22.6}}, "Cs on He": {"energy_in_the_laboratory_eV": 34205, "eV_Å²": {"r²SCAN": 761.0, "ZBL": 749.0}}}}, {"energy_eV": 3000, "area_Å²": {"r²SCAN": 0.146, "LDA": 0.145, "PBE0": 0.146, "ωB97M-V": 0.146, "Hartree–Fock": 0.146, "MP2": 0.146, "CCSD(T)": 0.146, "ZBL": 0.147, "Kr–C": 0.141, "Molière": 0.138}, "formulas'_errors_in_%_of_r²SCAN's_area": {"ZBL": 0.9, "Kr–C": -3.2, "Molière": -5.1}, "nuclear_stopping": {"He on Cs": {"energy_in_the_laboratory_eV": 3090, "eV_Å²": {"r²SCAN": 25.6, "ZBL": 25.8}}, "Cs on He": {"energy_in_the_laboratory_eV": 102614, "eV_Å²": {"r²SCAN": 849.0, "ZBL": 856.0}}}}]}, "electronic_states": {"about": "In r²SCAN. The screening is the energy as a share of the bare nuclei's repulsion. The spin is the excess of electrons with one spin over those with the other, or 2S. Where S² is well over S(S + 1), the determinant mixes several spin states, and its spin needn't be the true ground state's. Other methods' spins are given where their lowest configuration's differs. A dipole is positive if the second atom's end is. The next configuration's energy is over the lowest's, and is given only where one that was run lies within 1 eV. It has to differ in its numbers of σ, π, δ or φ electrons, or of doubly filled orbitals.", "values": [{"distance_Å": 0.1, "screening": 0.464, "electrons": "25 σ, 24 π, 8 δ", "spin": 1, "S²": 1.28, "highest_filled_level_eV": -3.01, "dipole_D": 0.64, "next_configuration_eV": 0.04, "starts_tried": 14}, {"distance_Å": 0.125, "screening": 0.402, "electrons": "25 σ, 24 π, 8 δ", "spin": 1, "S²": 1.2, "highest_filled_level_eV": -2.88, "dipole_D": 0.19, "next_configuration_eV": 0.23, "starts_tried": 15}, {"distance_Å": 0.15, "screening": 0.354, "electrons": "25 σ, 24 π, 8 δ", "spin": 1, "S²": 0.76, "highest_filled_level_eV": -2.19, "dipole_D": 1.0, "spin_in_other_methods": {"Hartree–Fock": 3}, "starts_tried": 14}, {"distance_Å": 0.2, "screening": 0.282, "electrons": "25 σ, 24 π, 8 δ", "spin": 1, "S²": 0.75, "highest_filled_level_eV": -2.4, "dipole_D": 1.05, "starts_tried": 9}, {"distance_Å": 0.25, "screening": 0.225, "electrons": "25 σ, 24 π, 8 δ", "spin": 1, "S²": 0.75, "highest_filled_level_eV": -2.39, "dipole_D": 1.05, "starts_tried": 8}, {"distance_Å": 0.3, "screening": 0.181, "electrons": "25 σ, 24 π, 8 δ", "spin": 1, "S²": 0.75, "highest_filled_level_eV": -2.41, "dipole_D": 1.3, "starts_tried": 8}, {"distance_Å": 0.35, "screening": 0.148, "electrons": "25 σ, 24 π, 8 δ", "spin": 1, "S²": 0.75, "highest_filled_level_eV": -2.44, "dipole_D": 1.76, "starts_tried": 8}, {"distance_Å": 0.4, "screening": 0.123, "electrons": "25 σ, 24 π, 8 δ", "spin": 1, "S²": 0.75, "highest_filled_level_eV": -2.45, "dipole_D": 2.23, "starts_tried": 10}, {"distance_Å": 0.45, "screening": 0.104, "electrons": "25 σ, 24 π, 8 δ", "spin": 1, "S²": 0.75, "highest_filled_level_eV": -2.37, "dipole_D": 2.45, "starts_tried": 10}, {"distance_Å": 0.5, "screening": 0.0889, "electrons": "25 σ, 24 π, 8 δ", "spin": 1, "S²": 0.75, "highest_filled_level_eV": -2.29, "dipole_D": 1.47, "starts_tried": 10}, {"distance_Å": 0.6, "screening": 0.0656, "electrons": "25 σ, 24 π, 8 δ", "spin": 1, "S²": 0.75, "highest_filled_level_eV": -2.34, "dipole_D": -0.9, "next_configuration_eV": 1.0, "starts_tried": 8}, {"distance_Å": 0.7, "screening": 0.0483, "electrons": "25 σ, 24 π, 8 δ", "spin": 1, "S²": 0.76, "highest_filled_level_eV": -2.44, "dipole_D": 0.28, "starts_tried": 8}, {"distance_Å": 0.8, "screening": 0.0358, "electrons": "25 σ, 24 π, 8 δ", "spin": 1, "S²": 0.76, "highest_filled_level_eV": -2.54, "dipole_D": 1.41, "starts_tried": 8}, {"distance_Å": 0.9, "screening": 0.0271, "electrons": "25 σ, 24 π, 8 δ", "spin": 1, "S²": 0.75, "highest_filled_level_eV": -2.61, "dipole_D": 2.23, "starts_tried": 8}, {"distance_Å": 1.0, "screening": 0.021, "electrons": "25 σ, 24 π, 8 δ", "spin": 1, "S²": 0.75, "highest_filled_level_eV": -2.63, "dipole_D": 2.71, "starts_tried": 8}, {"distance_Å": 1.1, "screening": 0.0166, "electrons": "25 σ, 24 π, 8 δ", "spin": 1, "S²": 0.75, "highest_filled_level_eV": -2.6, "dipole_D": 2.94, "starts_tried": 8}, {"distance_Å": 1.2, "screening": 0.0132, "electrons": "25 σ, 24 π, 8 δ", "spin": 1, "S²": 0.75, "highest_filled_level_eV": -2.52, "dipole_D": 2.93, "starts_tried": 8}, {"distance_Å": 1.3, "screening": 0.0106, "electrons": "25 σ, 24 π, 8 δ", "spin": 1, "S²": 0.75, "highest_filled_level_eV": -2.44, "dipole_D": 2.7, "starts_tried": 8}, {"distance_Å": 1.4, "screening": 0.00841, "electrons": "25 σ, 24 π, 8 δ", "spin": 1, "S²": 0.75, "highest_filled_level_eV": -2.37, "dipole_D": 2.31, "starts_tried": 8}, {"distance_Å": 1.5, "screening": 0.00663, "electrons": "25 σ, 24 π, 8 δ", "spin": 1, "S²": 0.75, "highest_filled_level_eV": -2.31, "dipole_D": 1.8, "starts_tried": 8}, {"distance_Å": 1.6, "screening": 0.00519, "electrons": "25 σ, 24 π, 8 δ", "spin": 1, "S²": 0.75, "highest_filled_level_eV": -2.27, "dipole_D": 1.22, "starts_tried": 8}, {"distance_Å": 1.8, "screening": 0.00308, "electrons": "25 σ, 24 π, 8 δ", "spin": 1, "S²": 0.75, "highest_filled_level_eV": -2.21, "dipole_D": 0.12, "starts_tried": 8}, {"distance_Å": 2.0, "screening": 0.00179, "electrons": "25 σ, 24 π, 8 δ", "spin": 1, "S²": 0.75, "highest_filled_level_eV": -2.19, "dipole_D": -0.69, "starts_tried": 8}, {"distance_Å": 2.2, "screening": 0.00104, "electrons": "25 σ, 24 π, 8 δ", "spin": 1, "S²": 0.75, "highest_filled_level_eV": -2.18, "dipole_D": -1.22, "starts_tried": 8}, {"distance_Å": 2.4, "screening": 0.000619, "electrons": "25 σ, 24 π, 8 δ", "spin": 1, "S²": 0.75, "highest_filled_level_eV": -2.18, "dipole_D": -1.51, "starts_tried": 8}, {"distance_Å": 2.6, "screening": 0.000393, "electrons": "25 σ, 24 π, 8 δ", "spin": 1, "S²": 0.75, "highest_filled_level_eV": -2.19, "dipole_D": -1.65, "starts_tried": 8}, {"distance_Å": 2.8, "screening": 0.000273, "electrons": "25 σ, 24 π, 8 δ", "spin": 1, "S²": 0.75, "highest_filled_level_eV": -2.2, "dipole_D": -1.67, "starts_tried": 8}, {"distance_Å": 3.0, "screening": 0.000207, "electrons": "25 σ, 24 π, 8 δ", "spin": 1, "S²": 0.75, "highest_filled_level_eV": -2.21, "dipole_D": -1.61, "starts_tried": 8}, {"distance_Å": 3.25, "screening": 0.000161, "electrons": "25 σ, 24 π, 8 δ", "spin": 1, "S²": 0.75, "highest_filled_level_eV": -2.23, "dipole_D": -1.48, "starts_tried": 8}, {"distance_Å": 3.5, "screening": 0.000131, "electrons": "25 σ, 24 π, 8 δ", "spin": 1, "S²": 0.75, "highest_filled_level_eV": -2.24, "dipole_D": -1.3, "starts_tried": 8}]}, "convergence_with_the_basis": [{"distance_Å": 0.15, "r²SCAN_eV": {"double_zeta": 3740.8, "triple_zeta": 3736.2, "quadruple_zeta": 3735.1}, "triple_over_quadruple_in_%": 0.0}, {"distance_Å": 0.5, "r²SCAN_eV": {"double_zeta": 284.4, "triple_zeta": 281.8, "quadruple_zeta": 281.0}, "triple_over_quadruple_in_%": 0.3}, {"distance_Å": 1.0, "r²SCAN_eV": {"double_zeta": 33.68, "triple_zeta": 33.27, "quadruple_zeta": 33.22}, "triple_over_quadruple_in_%": 0.1}, {"distance_Å": 1.8, "r²SCAN_eV": {"double_zeta": 2.727, "triple_zeta": 2.714, "quadruple_zeta": 2.708}, "triple_over_quadruple_in_%": 0.2}], "against_VASP": {"about": "How close VASP's PAW files can come. These are other runs than those above: r²SCAN without spin and with Fermi smearing of 0.3 eV, for the pair and its atoms, so that both codes treat spin and occupations alike. The values are free energies. VASP had its PBE-made files, a cubic box of 11 Å and the stated cutoff. Its error is against PySCF with all electrons, and includes those of its frozen cores, its overlapping spheres, its cutoff and its box, and that of PySCF's basis. The box's reached 3.5% in tests with Cs, at 3 eV. VASP's error is given as a percentage only where the all-electron repulsion is over 3 eV. A null is a run that didn't converge or finish, as VASP's may not where its spheres overlap far.", "values": [{"distance_Å": 0.6, "all_electrons_eV": 173.2, "VASP_eV": {"He and Cs_sv at 400 eV": 158.3, "He_GW and Cs_sv_GW at 900 eV": 149.2}, "error_in_%": {"He and Cs_sv at 400 eV": -8.6, "He_GW and Cs_sv_GW at 900 eV": -13.8}}, {"distance_Å": 0.7, "all_electrons_eV": 109.3, "VASP_eV": {"He and Cs_sv at 400 eV": 107.5, "He_GW and Cs_sv_GW at 900 eV": 101.1}, "error_in_%": {"He and Cs_sv at 400 eV": -1.6, "He_GW and Cs_sv_GW at 900 eV": -7.5}}, {"distance_Å": 0.8, "all_electrons_eV": 71.01, "VASP_eV": {"He and Cs_sv at 400 eV": 74.11, "He_GW and Cs_sv_GW at 900 eV": 70.66}, "error_in_%": {"He and Cs_sv at 400 eV": 4.4, "He_GW and Cs_sv_GW at 900 eV": -0.5}}, {"distance_Å": 0.9, "all_electrons_eV": 47.81, "VASP_eV": {"He and Cs_sv at 400 eV": 51.84, "He_GW and Cs_sv_GW at 900 eV": 50.98}, "error_in_%": {"He and Cs_sv at 400 eV": 8.4, "He_GW and Cs_sv_GW at 900 eV": 6.6}}, {"distance_Å": 1.0, "all_electrons_eV": 33.37, "VASP_eV": {"He and Cs_sv at 400 eV": 36.67, "He_GW and Cs_sv_GW at 900 eV": 37.31}, "error_in_%": {"He and Cs_sv at 400 eV": 9.9, "He_GW and Cs_sv_GW at 900 eV": 11.8}}, {"distance_Å": 1.1, "all_electrons_eV": 23.96, "VASP_eV": {"He and Cs_sv at 400 eV": 26.18, "He_GW and Cs_sv_GW at 900 eV": 27.05}, "error_in_%": {"He and Cs_sv at 400 eV": 9.3, "He_GW and Cs_sv_GW at 900 eV": 12.9}}, {"distance_Å": 1.2, "all_electrons_eV": 17.53, "VASP_eV": {"He and Cs_sv at 400 eV": 18.85, "He_GW and Cs_sv_GW at 900 eV": 19.17}, "error_in_%": {"He and Cs_sv at 400 eV": 7.6, "He_GW and Cs_sv_GW at 900 eV": 9.4}}, {"distance_Å": 1.3, "all_electrons_eV": 12.92, "VASP_eV": {"He and Cs_sv at 400 eV": 13.67, "He_GW and Cs_sv_GW at 900 eV": 13.46}, "error_in_%": {"He and Cs_sv at 400 eV": 5.8, "He_GW and Cs_sv_GW at 900 eV": 4.2}}, {"distance_Å": 1.4, "all_electrons_eV": 9.534, "VASP_eV": {"He and Cs_sv at 400 eV": 9.938, "He_GW and Cs_sv_GW at 900 eV": 9.592}, "error_in_%": {"He and Cs_sv at 400 eV": 4.2, "He_GW and Cs_sv_GW at 900 eV": 0.6}}, {"distance_Å": 1.5, "all_electrons_eV": 7.011, "VASP_eV": {"He and Cs_sv at 400 eV": 7.222, "He_GW and Cs_sv_GW at 900 eV": 6.971}, "error_in_%": {"He and Cs_sv at 400 eV": 3.0, "He_GW and Cs_sv_GW at 900 eV": -0.6}}, {"distance_Å": 1.6, "all_electrons_eV": 5.128, "VASP_eV": {"He and Cs_sv at 400 eV": 5.234, "He_GW and Cs_sv_GW at 900 eV": 5.11}, "error_in_%": {"He and Cs_sv at 400 eV": 2.1, "He_GW and Cs_sv_GW at 900 eV": -0.4}}]}, "notes_on_the_results": {"doubts": ["CCSD(T) gave no result at 0.15 Å, as it or its Hartree–Fock run didn't converge, or its frozen orbitals had no gap above them in the smaller basis.", "At 0.1 Å a coupled-cluster amplitude is over 0.25, so one determinant describes the pair poorly, and MP2 and CCSD(T) are less sure there."]}, "run_times": ["a free atom's levels in PySCF, in r²SCAN and then Hartree–Fock, to choose its frozen core, 2 runs (1 atoms): 2 to 6 s each on 16 vCPUs (AMD EPYC).", "all-electron runs of a free atom in PySCF: a search of its configurations in r²SCAN, and then LDA, PBE0, ωB97M-V, Hartree–Fock, MP2 and CCSD(T), 2 runs (1 atoms): 6 to 73 s each on 16 vCPUs (AMD EPYC).", "all-electron runs of the pair at each distance in PySCF: a search of its configurations in r²SCAN, and then LDA, PBE0, ωB97M-V, Hartree–Fock, MP2 and CCSD(T) (2 atoms): 1,774 s on 32 vCPUs (AMD EPYC).", "a search of the pair's configurations, in all-electron Hartree–Fock in PySCF (2 atoms): 190 s on 16 vCPUs (AMD EPYC).", "all-electron r²SCAN single points without spin in PySCF, of the pair and its atoms (2 atoms): 33 s on 16 vCPUs (AMD EPYC)."]}